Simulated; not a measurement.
{"formula": "Sr3SmRhO6", "space_group": "R-3c", "property": "elastic stiffness", "method": {"name": "r²SCAN, from the stresses under strains of about 1% with the atoms relaxed, at 0 K", "program": "our DFT code", "known_error": "In our tests of r²SCAN on semiconductors and insulators without moments, the bulk modulus was typically 6% from the measured one (167 crystals), and the shear modulus 4%, mostly too high (57)."}, "notes": ["The constants are the independent ones, in Voigt's notation, with x along a and y in the plane of a and b.", "The first three moduli are a polycrystal's, as Hill's means of Reuss's and Voigt's bounds, and they give the sound speeds and the Debye temperature. The hydrostatic bulk modulus is a single crystal's, in the limit of zero pressure. The minimum conductivity is Cahill's estimate of what vibrations alone would carry in the same solid fully disordered, at high temperature, and isn't the crystal's.", "An elastically stable crystal can still have unstable vibrations.", "With 4f held in the core, any softening from those electrons' order or their response to a strain is left out. In our tests on 19 such crystals of trivalent lanthanides, eight of them elements, the bulk modulus was typically 4% from the measured one.", "The remaining notes are on the crystal's structure and ground state.", "Sm is calculated as trivalent, with its 4f electrons held in the core, so their moment and levels are left out. Its PAW file is pslibrary's, regenerated with an added f projector that was set by agreement with VASP.", "Sm's empty 4f level may really lie below the conduction band, and narrow the gap.", "The gap in r²SCAN is usually too narrow, unless a real 4f level lies inside it."], "values": {"bulk_modulus_GPa": 116, "shear_modulus_GPa": 62.8, "young_modulus_GPa": 160, "poisson_ratio": 0.27, "elastically_stable": true, "elastic_constants_GPa": {"C11": 178, "C12": 75.3, "C13": 71.9, "C33": 265, "C44": 69.5, "C14": 10.6}, "density_g_per_cm3": 6.38, "hydrostatic_bulk_modulus_GPa": 115, "bulk_modulus_bounds_GPa": [115, 118], "shear_modulus_bounds_GPa": [60.7, 64.9], "universal_anisotropy_index": 0.37, "bulk_over_shear_modulus": 1.85, "young_moduli_along_x_y_z_GPa": [136, 136, 224], "linear_compressibilities_along_x_y_z_per_TPa": [3.4, 3.4, 1.92], "longitudinal_sound_speed_km_per_s": 5.59, "transverse_sound_speed_km_per_s": 3.14, "mean_sound_speed_km_per_s": 3.49, "debye_temperature_K": 426, "minimum_lattice_thermal_conductivity_W_per_m_K": 1.1}, "structure": {"cell": {"a": 9.808, "c": 11.466}, "sites": [["Sr", "18e", 0.3698, 0, 0.25], ["Sm", "6a", 0, 0, 0.25], ["Rh", "6b", 0, 0, 0], ["O", "36f", 0.0235, 0.1816, 0.3908]], "relaxed_in": "r²SCAN", "starting_structure": "a calculated one from the Materials Project"}, "ground_state": {"method": "r²SCAN", "program": "our DFT code", "energy_above_hull_meV_per_atom": 0, "magnetic_order_without_4f_moments": "none"}, "run_times": {"this_property": ["Our DFT code, r²SCAN relaxation in a fixed cell for the elastic constants, 4 runs (22 atoms, 54 k-points, 4 steps): 14 to 20 s each on 16 vCPUs (AMD EPYC), summing to 69 s."]}}